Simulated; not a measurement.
{"material": "amorphous SiO₂/largely crystalline HfO₂ with an oxide layer of Th", "family": "dipole layers between amorphous silica and largely crystalline hafnia", "design": {"dopant": "Th", "codopant": null, "share": 50}, "added_cations_1e14_per_cm2": {"Th": 7.26}, "method": "Learned potentials made this structure. NEP89 quenched the two films, and PET-MAD relaxed them, and then, with every mass set to 25 u, melted the middle of the stack at 5000 K, held it at 3200 K for 4.5 ps, cooled it to 1400 K in 9 ps and then to 100 K, and relaxed it. r²SCAN at 500 eV (PAW, Γ point, dipole correction) then relaxed it for up to 12 steps, towards 0.12 eV/Å. Atoms tagged 0 stayed where the potentials put them, and those tagged 2 moved as one body. The undoped stacks' and crystalline oxides' values were calculated beforehand in the DFT code, with the same PAW files. A threshold shift is the vacuum step of a blank, which is the same stack with a layer of HfO₂, less this stack's.", "check_against_measurements": "This method missed its check: for six elements, differences between mean shifts were 0.32 V off, where 0.25 was allowed and predicting no change gives 0.44. That supports a large change's direction, and not its size. The other quantities are unchecked. No measured shift was compared for Th.", "limits": "There is no silicon channel, gate metal or fixed charge, and the layer was put at the interface by hand. The potentials have no explicit long-range electrostatics. PET-MAD's energies favour large dipoles more than r²SCAN's do, so it probably exaggerates differences between layers. The slab's free faces can set its gap. The melt's height is fixed by an assumed volume for each oxide, which the added thickness mostly repeats.", "note": "This is one small glass. Its step scatters from glass to glass by 0.6 to 1.2 V, depending on the layer, so only the mean of many is a prediction. A state's shares are as the DFT code divides it among the atoms, and another division would give other shares.", "zero_of_the_shifts": "The blank only adds HfO₂ to HfO₂, which should shift nothing, yet its vacuum step lies 0.26 ± 0.05 V from that of the stack with no layer, for an unknown cause. So the zero of these shifts is unsure by about that much, and those from the blank were mostly more negative than the measured ones.", "threshold_shift_of_all_cells_V": {"mean": -0.469, "standard_error": 0.066, "cells": 127, "mean_from_the_stack_with_no_layer": -0.197}, "r2SCAN": {"vacuum_step_hafnia_less_silica_eV": -1.902, "slab_gap_eV": 4.229, "highest_filled_state_shares": {"Si": 0.01, "O": 0.95, "Hf": 0.0, "Th": 0.03}, "lowest_empty_state_shares": {"Si": 0.0, "O": 0.39, "Hf": 0.61, "Th": 0.0}, "threshold_shift_V": -0.03, "largest_force_left_eV_per_angstrom": 0.611, "dopants": {"Th": {"effective_coordination_number": 6.15, "oxygen_bond_angstrom": 2.37, "share_of_its_oxygens_on_Si": 0.41, "share_of_its_oxygens_on_Hf": 0.53}}, "Si_O_Si_bridges": 41, "oxygens_on_one_Si": 14, "O_O_bonds": 0}, "structure_from_the_learned_potentials": {"cell_angstrom": [10.5, 10.5, 30.0], "elements": "Si O O O O Si Si O O O Si O Si O O Si Si O Si Si O O O O O O O Si O O Si O O O O O O O Si O Si Si O O Si O Si O O O O Si O O O O Si O O O Si O O Si O O Si O O Si Si Si O Hf Hf O O O O O O O O Hf O Hf O O O O O Hf O Hf O Hf O O O O O Hf Hf O O Hf Hf O O O O O Hf Hf O O O O Hf Hf O O O O Hf Hf O O O O Hf Hf O O Hf Hf O Hf Hf O O O Hf O O O O O O Th O O Th Th Th O O O O Th Th Th Th O O O O O", "tags": "000001011011011100101010101100101100001101100101011011011110000110100100221222121111112221212121122121112212111222111122122112111222222112212211111111111111111111111111", "positions_angstrom": [[2.89, 8.423, 5.913], [7.888, 6.806, 6.261], [8.286, 2.009, 7.24], [9.665, 8.575, 5.765], [4.387, 8.602, 5.338], [9.632, 1.585, 13.936], [6.776, 9.222, 8.795], [4.407, 2.889, 10.624], [9.448, 2.281, 12.455], [8.072, 8.752, 7.931], [10.227, 6.045, 13.557], [8.601, 3.734, 10.357], [1.938, 3.24, 6.98], [7.441, 10.119, 9.965], [9.556, 6.265, 19.822], [7.758, 4.65, 9.333], [1.843, 8.073, 8.454], [3.144, 2.26, 6.5], [7.78, 9.384, 11.381], [1.388, 6.0, 6.455], [4.78, 0.353, 10.644], [4.971, 0.527, 5.748], [8.658, 3.712, 20.932], [1.742, 9.541, 5.556], [7.72, 7.745, 11.401], [8.966, 5.626, 8.45], [2.576, 2.584, 12.638], [8.276, 5.166, 15.769], [0.643, 9.047, 7.913], [0.4, 2.81, 6.676], [10.262, 9.134, 12.985], [2.182, 4.626, 6.217], [3.126, 5.001, 11.659], [1.181, 7.579, 17.827], [7.006, 9.18, 5.503], [5.868, 2.868, 6.192], [1.496, 6.551, 7.986], [10.315, 5.756, 6.157], [3.765, 3.548, 11.974], [5.97, 8.023, 9.577], [8.16, 8.385, 6.336], [5.055, 10.441, 12.204], [10.237, 10.49, 13.971], [10.125, 0.452, 6.285], [8.85, 5.644, 6.826], [2.506, 1.302, 9.626], [0.329, 9.528, 6.375], [2.174, 8.011, 10.022], [4.987, 1.571, 8.252], [0.41, 2.35, 14.631], [4.684, 3.802, 13.329], [9.874, 1.693, 7.257], [9.277, 9.709, 11.822], [3.946, 9.344, 12.675], [2.157, 7.042, 5.478], [3.352, 1.926, 15.418], [6.397, 7.028, 10.758], [0.576, 3.088, 10.67], [6.559, 9.797, 12.371], [5.635, 9.435, 7.668], [4.702, 1.822, 6.659], [6.578, 3.609, 8.554], [3.113, 8.473, 7.53], [9.744, 3.544, 11.499], [4.924, 1.063, 13.342], [1.97, 3.516, 8.565], [1.179, 2.265, 9.422], [10.328, 1.296, 8.742], [8.047, 4.34, 6.362], [4.16, 1.551, 9.72], [7.188, 3.207, 7.084], [5.518, 9.542, 6.054], [3.498, 2.13, 22.835], [10.497, 0.659, 24.228], [0.713, 7.416, 19.693], [6.993, 2.129, 22.839], [5.242, 4.616, 24.604], [5.248, 7.058, 24.655], [8.248, 3.606, 16.193], [5.249, 9.866, 24.601], [1.374, 8.869, 15.517], [6.544, 6.112, 19.532], [9.001, 8.418, 17.456], [3.541, 2.264, 20.521], [1.6, 5.629, 19.894], [0.084, 4.18, 20.389], [10.494, 4.657, 22.648], [10.492, 7.38, 22.842], [0.003, 9.908, 22.643], [1.331, 5.949, 13.558], [1.75, 9.863, 24.599], [5.747, 5.268, 17.551], [3.495, 4.658, 22.649], [0.327, 0.286, 20.668], [10.495, 2.132, 22.841], [6.831, 4.408, 20.489], [1.819, 8.492, 21.012], [3.496, 7.378, 22.845], [8.743, 4.617, 24.603], [3.516, 9.097, 18.455], [7.0, 7.376, 22.836], [0.321, 9.525, 17.11], [2.286, 4.569, 18.236], [4.747, 0.638, 19.986], [1.75, 1.805, 24.651], [3.498, 0.659, 24.226], [3.572, 9.449, 20.384], [8.742, 7.061, 24.662], [2.249, 0.626, 20.542], [7.092, 5.412, 14.675], [8.39, 8.638, 20.7], [3.502, 9.903, 22.644], [6.996, 5.91, 24.232], [8.744, 3.247, 23.13], [5.208, 3.328, 21.01], [3.261, 2.84, 18.648], [5.36, 6.897, 16.416], [10.186, 1.946, 19.972], [6.994, 0.661, 24.23], [8.745, 8.496, 23.127], [1.332, 9.011, 12.678], [1.743, 4.613, 24.603], [8.75, 9.87, 24.595], [7.845, 5.963, 17.173], [7.494, 9.865, 16.892], [1.745, 8.494, 23.127], [3.93, 5.711, 18.304], [6.183, 0.942, 16.68], [6.69, 8.902, 18.574], [5.243, 1.81, 24.657], [5.245, 3.249, 23.13], [5.248, 8.495, 23.128], [1.739, 7.055, 24.657], [6.996, 9.906, 22.646], [10.491, 5.909, 24.233], [8.07, 7.327, 18.861], [1.789, 3.246, 21.032], [1.746, 3.247, 23.128], [3.493, 5.908, 24.235], [9.256, 0.431, 16.893], [8.744, 1.809, 24.657], [6.997, 4.654, 22.648], [6.863, 9.902, 20.37], [0.253, 3.909, 18.42], [8.121, 1.572, 14.482], [6.879, 3.645, 18.674], [3.764, 7.096, 14.272], [1.689, 0.473, 17.178], [9.782, 4.937, 12.388], [2.866, 7.196, 12.018], [5.285, 6.941, 11.912], [3.918, 9.643, 15.717], [6.078, 2.546, 14.78], [3.144, 7.541, 16.498], [2.228, 3.761, 14.51], [2.177, 5.068, 16.347], [7.728, 0.805, 19.313], [9.73, 7.617, 13.373], [5.274, 8.67, 21.015], [2.497, 0.026, 14.221], [3.889, 0.732, 17.381], [5.989, 7.356, 14.223], [8.777, 2.374, 18.075], [6.796, 5.597, 10.183], [0.183, 9.505, 19.235], [7.094, 8.914, 15.265], [5.191, 3.843, 16.349], [9.672, 5.573, 15.026]]}, "structure_after_r2SCAN": {"cell_angstrom": [10.5, 10.5, 30.0], "elements": "Si O O O O Si Si O O O Si O Si O O Si Si O Si Si O O O O O O O Si O O Si O O O O O O O Si O Si Si O O Si O Si O O O O Si O O O O Si O O O Si O O Si O O Si O O Si Si Si O Hf Hf O O O O O O O O Hf O Hf O O O O O Hf O Hf O Hf O O O O O Hf Hf O O Hf Hf O O O O O Hf Hf O O O O Hf Hf O O O O Hf Hf O O O O Hf Hf O O Hf Hf O Hf Hf O O O Hf O O O O O O Th O O Th Th Th O O O O Th Th Th Th O O O O O", "tags": "000001011011011100101010101100101100001101100101011011011110000110100100221222121111112221212121122121112212111222111122122112111222222112212211111111111111111111111111", "positions_angstrom": [[2.89, 8.423, 5.913], [7.888, 6.806, 6.261], [8.286, 2.009, 7.24], [9.665, 8.575, 5.765], [4.387, 8.602, 5.338], [9.676, 1.699, 13.957], [6.776, 9.222, 8.795], [4.278, 3.108, 10.378], [9.226, 2.49, 12.573], [8.072, 8.752, 7.931], [10.286, 6.249, 13.382], [8.634, 3.752, 10.322], [1.938, 3.24, 6.98], [7.472, 10.171, 9.892], [9.529, 7.07, 19.46], [7.757, 4.66, 9.32], [1.843, 8.073, 8.454], [3.144, 2.26, 6.5], [7.905, 9.426, 11.269], [1.388, 6.0, 6.455], [4.918, 0.595, 10.677], [4.971, 0.527, 5.748], [8.695, 4.392, 20.75], [1.742, 9.541, 5.556], [7.826, 7.782, 11.31], [8.966, 5.626, 8.45], [2.894, 2.492, 12.631], [8.328, 5.378, 15.455], [0.643, 9.047, 7.913], [0.4, 2.81, 6.676], [10.387, 9.318, 12.87], [2.182, 4.626, 6.217], [3.108, 4.953, 12.09], [1.307, 8.087, 17.696], [7.006, 9.18, 5.503], [5.868, 2.868, 6.192], [1.496, 6.551, 7.986], [10.315, 5.756, 6.157], [3.953, 3.571, 11.9], [5.978, 8.045, 9.586], [8.16, 8.385, 6.336], [5.243, 10.576, 12.186], [10.35, 10.668, 13.841], [10.125, 0.452, 6.285], [8.85, 5.644, 6.826], [2.512, 1.286, 9.633], [0.329, 9.528, 6.375], [2.179, 8.051, 10.014], [4.987, 1.571, 8.252], [0.486, 2.551, 14.463], [5.257, 3.774, 12.842], [9.874, 1.693, 7.257], [9.38, 9.837, 11.694], [4.101, 9.5, 12.604], [2.157, 7.042, 5.478], [3.54, 2.381, 15.234], [6.464, 7.057, 10.751], [0.566, 2.976, 10.758], [6.697, 9.822, 12.279], [5.635, 9.435, 7.668], [4.702, 1.822, 6.659], [6.578, 3.609, 8.554], [3.113, 8.473, 7.53], [9.737, 3.604, 11.495], [5.221, 1.134, 13.375], [1.97, 3.516, 8.565], [1.182, 2.25, 9.433], [10.328, 1.296, 8.742], [8.047, 4.34, 6.362], [4.154, 1.645, 9.686], [7.188, 3.207, 7.084], [5.518, 9.542, 6.054], [3.584, 2.845, 22.714], [10.584, 1.375, 24.107], [0.781, 7.994, 19.564], [7.08, 2.845, 22.719], [5.329, 5.332, 24.484], [5.335, 7.773, 24.535], [8.255, 3.839, 15.901], [5.336, 10.582, 24.48], [1.59, 9.289, 15.376], [6.684, 6.751, 19.227], [9.184, 8.882, 16.805], [3.562, 2.898, 20.393], [1.564, 6.157, 19.71], [0.148, 4.68, 20.264], [10.581, 5.373, 22.527], [10.578, 8.096, 22.722], [0.089, 10.624, 22.523], [1.382, 6.248, 13.416], [1.836, 10.579, 24.478], [5.73, 5.656, 17.385], [3.581, 5.373, 22.528], [0.279, 0.749, 20.513], [10.582, 2.847, 22.721], [6.873, 5.128, 20.345], [1.886, 9.128, 20.894], [3.582, 8.094, 22.724], [8.83, 5.332, 24.483], [3.63, 9.65, 18.372], [7.086, 8.092, 22.716], [0.47, 10.019, 16.942], [2.204, 5.073, 18.031], [4.624, 1.325, 19.697], [1.836, 2.521, 24.53], [3.585, 1.375, 24.105], [3.627, 10.123, 20.268], [8.828, 7.777, 24.542], [2.192, 1.24, 20.508], [7.251, 5.719, 14.312], [8.875, 9.632, 20.859], [3.588, 10.619, 22.524], [7.082, 6.626, 24.111], [8.83, 3.962, 23.009], [5.235, 4.021, 20.874], [3.224, 3.411, 18.495], [5.559, 7.362, 16.321], [10.263, 2.5, 19.89], [7.081, 1.377, 24.11], [8.832, 9.212, 23.007], [1.451, 9.219, 12.554], [1.83, 5.329, 24.483], [8.836, 10.585, 24.475], [7.976, 6.221, 16.824], [7.752, 10.497, 16.348], [1.831, 9.21, 23.007], [3.891, 6.184, 18.066], [6.33, 1.438, 16.602], [7.185, 9.571, 18.327], [5.33, 2.525, 24.537], [5.331, 3.964, 23.009], [5.335, 9.21, 23.008], [1.826, 7.771, 24.536], [7.082, 10.622, 22.526], [10.577, 6.625, 24.112], [8.21, 7.77, 18.135], [1.84, 3.876, 20.93], [1.833, 3.963, 23.007], [3.579, 6.624, 24.114], [9.44, 0.992, 16.994], [8.83, 2.525, 24.536], [7.083, 5.37, 22.528], [7.145, 10.384, 20.238], [0.192, 4.454, 18.278], [8.265, 1.398, 14.698], [6.842, 4.219, 18.568], [3.802, 7.383, 14.228], [1.884, 0.916, 16.929], [9.906, 5.061, 12.268], [2.938, 7.41, 12.028], [5.342, 7.004, 11.894], [4.102, 10.091, 15.619], [6.222, 2.876, 14.604], [3.287, 8.047, 16.412], [2.231, 4.099, 14.288], [2.152, 5.397, 16.113], [7.715, 1.574, 19.566], [9.795, 7.809, 13.225], [5.397, 9.42, 20.866], [2.694, 0.397, 14.078], [4.004, 1.313, 17.26], [6.07, 7.681, 14.096], [8.727, 2.872, 18.093], [6.81, 5.617, 10.173], [0.257, 10.016, 18.996], [7.222, 9.277, 14.936], [5.305, 4.322, 16.069], [9.797, 5.718, 14.842]]}, "run_times": ["melt and quench of 2 cells with the learned potential PET-MAD, 64 runs (168 atoms): 2,776 to 5,001 s each on 4 vCPUs (AMD EPYC, Intel Xeon).", "r²SCAN relaxation, 127 runs (168 atoms): 162 to 802 s each on 16 vCPUs (AMD EPYC, Intel Xeon).", "HSE06 single point, 4 runs (168 atoms): 509 to 933 s each on 16 vCPUs (AMD EPYC, Intel Xeon)."]}